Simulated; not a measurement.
{"formula": "Bi3CuO6", "space_group": "P2/m", "property": "band gap", "method": {"name": "HSE06, without phonons or spin–orbit coupling, but for the values that name the coupling", "program": "dft", "known_error": "In our tests on 80 compounds of Cu or Ag, HSE06 missed the measured gap by 0.35 eV on average, and was usually too narrow."}, "notes": ["HSE06's band edges were sought on its k-mesh, at points where the ground state's bands lie at or near their edges, and where its own levels pointed to a narrower gap. So a place that symmetry doesn't fix is usually taken from those bands, and is only rough.", "The change that spin–orbit coupling makes to the gap is from HSE06 made self-consistent with it.", "Coordinates of k are in the reciprocal axes of the conventional cell.", "The remaining notes are on the crystal's structure and ground state.", "r²SCAN binds monovalent Cu in oxides too weakly against divalent Cu and the metal, by about 0.1 eV for each Cu atom in our test against measurement. So it makes Cu₂O unstable against CuO and Cu, though the real one is stable.", "The ground state's two gaps alone don't show whether spin–orbit coupling has inverted the bands."], "structure": {"cell": {"a": 3.979, "b": 5.561, "c": 6.758, "beta": 102.42}, "sites": [["Bi", "1a", 0, 0, 0], ["Bi", "2n", 0.3716, 0.5, 0.7267], ["Cu", "1c", 0, 0, 0.5], ["O", "2j", 0.5, 0.2643, 0], ["O", "4o", 0.0799, 0.233, 0.3221]], "relaxed_in": "r²SCAN", "starting_structure": "a calculated one, made by putting other elements into a structure from the Materials Project or the Crystallography Open Database and relaxing it with the learned potential PET-OMat"}, "values": {"band_gap_eV": 1.48, "gap_type": "indirect", "valence_top_at": "near k = (0.5, 0.17, 0)", "conduction_bottom_at": "zone-boundary point k = (0.5, 0.5, 0)", "least_direct_gap_eV": 1.59, "least_direct_gap_at": "near k = (0.49, 0.37, 0)", "band_gap_with_spin_orbit_eV": 1.44, "least_direct_gap_with_spin_orbit_eV": 1.55}, "ground_state": {"method": "r²SCAN", "program": "dft", "energy_above_hull_meV_per_atom": 56, "band_gap_eV": 0.73, "band_gap_with_spin_orbit_eV": 0.71, "magnetic_order": "none"}, "notes_on_the_results": {"notes": ["The remaining notes are on the crystal's structure and ground state.", "The crystal's relaxation began in space group P-1 with 10 atoms in the primitive cell, and ended within 0.03 Å of the higher symmetry of space group P2/m."]}, "run_times": {"this_property": ["HSE06 single point with band energies, 2 runs (10 atoms, bands at 6 k-points): 62 s (112 k-points) and 70 s (96 k-points) on 16 vCPUs (AMD EPYC).", "HSE06+SOC single point with band energies (10 atoms, 96 k-points, bands at 4 k-points): 12 min on 16 vCPUs (AMD EPYC).", "Together these used 3.8 vCPU-hours."]}}